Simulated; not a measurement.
{"formula": "Cs3YBi2S6", "space_group": "C2/m", "property": "spin–orbit splittings at the band edges", "method": {"name": "r²SCAN with spin–orbit coupling", "program": "dft", "known_error": "In our tests on 11 semiconductors with no atom heavier than tellurium, r²SCAN's split-off energies were typically 5% under the measured ones (in Carrier and Wei, arXiv:cond-mat/0403409), while its gaps are usually too narrow, and its spin splittings have had only one test against measurement (Sakano et al., arXiv:1205.3005)."}, "notes": ["The bands, and so the gap, were made self-consistent with spin–orbit coupling, with no atom moved.", "The crystal has an inversion, which with time reversal keeps every level twofold, so no band's spins are split.", "Coordinates of k are in the reciprocal axes of the conventional cell.", "The remaining notes are on the crystal's structure and ground state.", "Without spin–orbit coupling, the gap in r²SCAN+rVV10 of a compound of Pb, Bi or Po can be far wider than the real one, as it is in PbTe and Bi₂Te₃.", "With spin–orbit coupling a gap in r²SCAN+rVV10 is usually too narrow, so it needn't be nearer the real one than the gap without."], "values": {"r²SCAN_gap_without_the_coupling_eV": 2.33, "r²SCAN_gap_with_the_coupling_eV": 1.78, "valence_top_at": "near k = (0.07, 0, −0.3)", "conduction_bottom_at": "zone-boundary point k = (0, 0, 0.5)", "valence_spin_splitting_meV": 0, "valence_spin_splitting_coefficient_α_eV_Å": 0, "conduction_spin_splitting_meV": 0, "conduction_spin_splitting_coefficient_α_eV_Å": 0}, "structure": {"cell": {"a": 7.159, "b": 12.4, "c": 8.362, "beta": 106.59}, "sites": [["Cs", "2a", 0, 0, 0], ["Cs", "4g", 0, 0.3307, 0], ["Y", "2d", 0, 0.5, 0.5], ["Bi", "4h", 0, 0.1665, 0.5], ["S", "4i", 0.2376, 0, 0.6889], ["S", "8j", 0.2253, 0.3372, 0.6878]], "relaxed_in": "r²SCAN+rVV10", "starting_structure": "a calculated one from the Alexandria database"}, "ground_state": {"method": "r²SCAN+rVV10", "program": "dft", "energy_above_hull_meV_per_atom": 0, "magnetic_order": "none"}, "notes_on_the_results": {"notes": ["Without the coupling, neither edge is a threefold level that lies clear of the other bands, so no split-off energy is given."]}, "run_times": {"this_property": ["r²SCAN single point, 2 runs (12 atoms): 12 s (24 k-points) and 35 s (108 k-points) on 4 vCPUs (Intel Xeon).", "r²SCAN single point with band energies (12 atoms, 24 k-points, bands at 76 k-points): 11 s on 16 vCPUs (AMD EPYC).", "r²SCAN single point with band energies, 2 runs (12 atoms, 24 k-points): 19 s (bands at 10 k-points) and 26 s (bands at 32 k-points) on 4 vCPUs (Intel Xeon).", "r²SCAN+SOC single point with band energies (12 atoms, 24 k-points, with a search for the band edges over many further k-points): 11 s on 16 vCPUs (AMD EPYC).", "Together these used 12 vCPU-minutes."]}}